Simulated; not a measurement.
{"formula": "CeCuS2", "space_group": "P2_1/c", "property": "a calculation that gave no result", "of": {"calculation": "harmonic phonons", "settings": {"functional": "r2SCAN", "listed": true}}, "method": {"name": "harmonic phonons, for the crystal as relaxed in r²SCAN", "program": "dft"}, "notes": ["The remaining notes are on the crystal's structure and ground state.", "A real form can lie above another if it is made at high pressure or temperature. DFT can also misrank two forms, as r²SCAN puts rutile above anatase, and hcp Co above bcc.", "r²SCAN leaves the 4f electron of trivalent Ce at the Fermi level, which can make an insulator a metal. A partly filled 4f shell has several states in r²SCAN, and a calculation can end in one that is up to 0.1 eV per atom above the lowest.", "Beside the open 4f shell of trivalent Ce, Eu or Yb, the gap in r²SCAN usually opens at the 4f levels, and was 4 to 8 times too narrow in our tests on five oxides.", "r²SCAN can choose the wrong magnetic order, or give one to a crystal that really has none."], "caution": "The crystal's structure or ground state is in some doubt; see the notes after the results.", "structure": {"cell": {"a": 6.567, "b": 7.232, "c": 6.875, "beta": 98.09}, "sites": [["Ce", "4e", 0.1907, 0.0533, 0.3038], ["Cu", "4e", 0.4241, 0.66, 0.4493], ["S", "4e", 0.0897, 0.7257, 0.4981], ["S", "4e", 0.4151, 0.1171, 0.7229]], "relaxed_in": "r²SCAN", "starting_structure": "a measured one from the Crystallography Open Database"}, "ground_state": {"method": "r²SCAN", "program": "dft", "energy_above_hull_meV_per_atom": 8, "magnetic_order": "ferromagnetic", "kind_of_order_is_decided_in_this_method": false}, "notes_on_the_results": {"notes": ["It was stopped before it finished.", "The remaining notes are on the crystal's structure and ground state.", "The crystal lies 8 meV per atom above another structure of this formula, one from Alexandria in space group Pnma.", "The magnetic order is undecided, since the lowest states are too close to rank with confidence.", "The gap depends on the order: in r²SCAN and on the same k-points, another state, with opposed spins and no net moment, has a gap that is 0.11 eV wider."]}, "run_times": {"this_calculation": ["r²SCAN single point, 25 runs (16 atoms, 192 k-points, spin-polarised): 12 to 72 min each on 16 vCPUs (AMD EPYC), summing to 18 h.", "r²SCAN single point, 37 runs (32 atoms, 96 k-points, spin-polarised): 27 min to 2.0 h each on 32 vCPUs, summing to 44 h.", "r²SCAN single point, with its SCF unconverged, 160 runs (32 atoms, 96 k-points, spin-polarised): 20 to 89 min each on 16 vCPUs (AMD EPYC), summing to 130 h.", "PBEsol+U single point, 2 runs (16 atoms, 36 k-points, spin-polarised): 3.0 to 11 min each on 4 vCPUs (Intel Xeon).", "PBEsol+U search for the lowest filling of the orbitals (16 atoms, 8 k-points, spin-polarised, light settings): 4.1 min on 4 vCPUs (Intel Xeon 6975P-C).", "Together these used 3782 vCPU-hours."]}}